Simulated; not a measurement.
{"formula": "C2H6MgO6", "space_group": "P2_1/c", "property": "band gap under pressure", "method": {"name": "r²SCAN+rVV10, from cells of slightly less and more volume with the shape and atoms relaxed, at 0 K", "program": "dft", "known_error": "In our tests of r²SCAN on nine mostly stiff crystals without moments, the gap's dE/d ln V was on average 1.0 eV from the measured one and its dE/dP 7 meV per GPa, though a soft crystal's error per GPa can be many times that."}, "notes": ["The remaining notes are on the crystal's structure and ground state.", "The gap in r²SCAN+rVV10 is typically 20 to 30% too narrow, by our tests."], "caution": "Some of these results are doubtful; see the notes after them.", "values": {"gap_slope_with_pressure_meV_per_GPa": null, "gap_slope_with_log_volume_eV": null, "least_direct_gap_slope_with_log_volume_eV": null, "hydrostatic_bulk_modulus_GPa": null}, "structure": {"cell": {"a": 8.512, "b": 6.947, "c": 9.375, "beta": 98.28}, "sites": [["Mg", "2a", 0, 0, 0], ["Mg", "2d", 0.5, 0, 0.5], ["H", "4e", 0.0376, 0.1544, 0.275], ["H", "4e", 0.165, 0.0385, 0.622], ["H", "4e", 0.2057, 0.1036, 0.2348], ["H", "4e", 0.2638, 0.6188, 0.4506], ["H", "4e", 0.2947, 0.1015, 0.9865], ["H", "4e", 0.3997, 0.7361, 0.7402], ["C", "4e", 0.1683, 0.6024, 0.0687], ["C", "4e", 0.4815, 0.209, 0.2178], ["O", "4e", 0.0584, 0.7193, 0.0813], ["O", "4e", 0.0935, 0.116, 0.1948], ["O", "4e", 0.2206, 0.0116, 0.9309], ["O", "4e", 0.2829, 0.6368, 0.0005], ["O", "4e", 0.413, 0.1032, 0.298], ["O", "4e", 0.4228, 0.2423, 0.5921]], "relaxed_in": "r²SCAN+rVV10", "starting_structure": "a calculated one from the Materials Project"}, "ground_state": {"method": "r²SCAN+rVV10", "program": "dft", "energy_above_hull_meV_per_atom": 77, "band_gap_eV": 5.53, "magnetic_order": "none"}, "notes_on_the_results": {"notes": ["Under pressure the structure rearranges, with atoms moving by up to 0.13 Å, so the numbers that follow may be far off, and don't count as results. With 2% less and more volume (steps of 0.02 in ln V), and the shape and atoms relaxed, the pressure changes by +0.59 and −0.55 GPa, which is a bulk modulus of 28.5 GPa. Each 1% of volume changes a by 0.23%, b by 0.61% and c by 0.14%, and the angles too. The r²SCAN+rVV10 gap changes by −17 meV when squeezed and by +15 meV when stretched, so dE/d ln V is 0.81 eV and dE/dP is −28.6 meV per GPa. The least direct gap changes by −27 meV when squeezed and by +21 meV when stretched, so its dE/d ln V is 1.20 eV and its dE/dP is −42.3 meV per GPa."]}, "run_times": {"this_property": ["r²SCAN+rVV10 relaxation in a fixed cell, 9 runs (60 atoms, 72 k-points): from 34 s (3 steps) to 61 s (7 steps) on 16 vCPUs (AMD EPYC), summing to 7.6 min.", "r²SCAN+rVV10 single point with band energies, 3 runs (60 atoms): from 18 s (24 k-points, bands at 43 k-points) to 20 s (24 k-points, bands at 40 k-points) on 16 vCPUs (AMD EPYC), summing to 56 s.", "Together these used 2.3 vCPU-hours."]}}